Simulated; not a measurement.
{"material": "amorphous Ga₂Zr₂O₇ on 4H-SiC", "family": "amorphous insulators on GaN and silicon carbide", "design": {"channel": "4H-SiC", "host": "Zr", "guest": "Ga", "share": 0.5, "nitrogen": 0}, "what": "one periodic stack of amorphous Ga₂Zr₂O₇ and 4H-SiC(0001), with two interfaces", "formula": "Ga18Zr18C120H24O75Si120", "method": "Quenched from the melt with the learned potential PET-MAD, and partly relaxed in r²SCAN with the channel's inner planes held. The barriers use this stack's line-up, HSE06 edges for the channel, and dielectric-dependent PBE0 edges for the vibrating glass. The channel is two mirrored halves, whose backs are capped with hydrogen and face each other across a gap.", "check_against_measurements": {"summary": "Barriers for holes were compared with 18 photoemission values from three groups, mostly of simple oxides on GaN. A change of insulator within one group's values was 0.63 eV off, against 1.03 eV for predicting no change, but among the metal oxides alone it was hardly better than predicting no change. Barriers for electrons failed the same check (1.6 eV off, no better than no change), and oxynitrides, the interface's own dipole and the other properties are unchecked.", "properties": {"barrier for holes": {"bar": "missed, with an error in a change of 0.63 eV, where 0.5 was allowed and predicting no change gives 1.03", "least_change_taken_as_resolved": "0.65 eV"}}, "failed": {"barrier for electrons": "an error in a change of 1.63 eV, against a bar of 0.50 and 1.60 for predicting no change"}}, "known_limit": "Against 12 measured cases on GaN and SiC, ten of this method's conduction edges were within about 0.8 eV, as often high as low. MgO's was about 3 eV too low, and that of an oxide of Al and Ti 1.5 eV too high. So a change in the barrier for electrons between insulators was no better than predicting none.", "caveats": ["By our own rule, a cell is partly crystallised if its cations' strongest Bragg peak is over half a perfect crystal's. Glassy ones have 0.15 to 0.4 of it, and some lie between.", "The hybrid's gaps of these glasses can miss those of real films by about 2 eV either way. Silica's is 9.9 eV against a measured 8.9 (Afanas'ev and Stesmans, 2000), and MgO's barriers on GaN are 2.3 eV for holes and 0.1 for electrons, against a measured 1.2 and 2.8 (Supardan and colleagues, 2019)."], "quench_ps": 13.8, "partly_crystallised": false, "strongest_bragg_peak_of_the_cations": 0.237, "barriers_ev": {"electrons": 0.23, "holes": 2.28}, "r2scan_gap_at_one_k_point_ev": 2.309, "largest_force_left_ev_angstrom": 0.131, "structure_from_learned_potential": {"lattice_angstrom": [[9.228, 5.328, 0.0], [-9.228, 5.328, 0.0], [0.0, 0.0, 43.566]], "sites_fractional": [["Si", 0.9983, 0.4991, 0.6288], ["Si", 0.168, 0.835, 0.6298], ["Si", 0.001, 0.002, 0.6287], ["Si", 0.1657, 0.3346, 0.6287], ["Si", 0.3343, 0.6671, 0.6293], ["Si", 0.3324, 0.1674, 0.6288], ["Si", 0.4988, 0.5018, 0.6282], ["Si", 0.664, 0.8336, 0.6288], ["Si", 0.5004, 0.0022, 0.629], ["Si", 0.6668, 0.3352, 0.6288], ["Si", 0.8339, 0.6675, 0.6286], ["Si", 0.8319, 0.1654, 0.6296], ["C", 0.1664, 0.6672, 0.6156], ["C", 0.3331, 0.0011, 0.6148], ["C", 0.1666, 0.1679, 0.6144], ["C", 0.3325, 0.5006, 0.6142], ["C", 0.4992, 0.8347, 0.6145], ["C", 0.4996, 0.3342, 0.6149], ["C", 0.6667, 0.6682, 0.6147], ["C", 0.8327, 0.9998, 0.6152], ["C", 0.6676, 0.1685, 0.6147], ["C", 0.8331, 0.5006, 0.6142], ["C", 0.0015, 0.8352, 0.615], ["C", 0.9976, 0.3323, 0.6146], ["Si", 0.1666, 0.6669, 0.5717], ["Si", 0.3331, 0.0001, 0.5714], ["Si", 0.1667, 0.1668, 0.5712], ["Si", 0.3331, 0.5001, 0.5712], ["Si", 0.4998, 0.8335, 0.5713], ["Si", 0.4998, 0.3333, 0.5713], ["Si", 0.6666, 0.667, 0.5713], ["Si", 0.8331, 0.0, 0.5714], ["Si", 0.6671, 0.1671, 0.5714], ["Si", 0.8332, 0.4998, 0.5712], ["Si", 0.0005, 0.8337, 0.5715], ["Si", 0.9992, 0.333, 0.5713], ["C", 0.1667, 0.5, 0.5569], ["C", 0.3333, 0.8333, 0.5569], ["C", 0.1667, 1.0, 0.5569], ["C", 0.3333, 0.3333, 0.5569], ["C", 0.5, 0.6667, 0.5569], ["C", 0.5, 0.1667, 0.5569], ["C", 0.6667, 0.5, 0.5569], ["C", 0.8333, 0.8333, 0.5569], ["C", 0.6667, 1.0, 0.5569], ["C", 0.8333, 0.3333, 0.5569], ["C", 0.0, 0.6667, 0.5569], ["C", 0.0, 0.1667, 0.5569], ["Si", 0.1667, 0.5, 0.5134], ["Si", 0.3333, 0.8333, 0.5134], ["Si", 0.1667, 1.0, 0.5134], ["Si", 0.3333, 0.3333, 0.5134], ["Si", 0.5, 0.6667, 0.5134], ["Si", 0.5, 0.1667, 0.5134], ["Si", 0.6667, 0.5, 0.5134], ["Si", 0.8333, 0.8333, 0.5134], ["Si", 0.6667, 1.0, 0.5134], ["Si", 0.8333, 0.3333, 0.5134], ["Si", 0.0, 0.6667, 0.5134], ["Si", 0.0, 0.1667, 0.5134], ["C", 0.1667, 0.6667, 0.499], ["C", 0.3333, 0.0, 0.499], ["C", 0.1667, 0.1667, 0.499], ["C", 0.3333, 0.5, 0.499], ["C", 0.5, 0.8333, 0.499], ["C", 0.5, 0.3333, 0.499], ["C", 0.6667, 0.6667, 0.499], ["C", 0.8333, 0.0, 0.499], ["C", 0.6667, 0.1667, 0.499], ["C", 0.8333, 0.5, 0.499], ["C", 0.0, 0.8333, 0.499], ["C", 0.0, 0.3333, 0.499], ["Si", 0.1667, 0.6667, 0.4556], ["Si", 0.3333, 0.0, 0.4556], ["Si", 0.1667, 0.1667, 0.4556], ["Si", 0.3333, 0.5, 0.4556], ["Si", 0.5, 0.8333, 0.4556], ["Si", 0.5, 0.3333, 0.4556], ["Si", 0.6667, 0.6667, 0.4556], ["Si", 0.8333, 0.0, 0.4556], ["Si", 0.6667, 0.1667, 0.4556], ["Si", 0.8333, 0.5, 0.4556], ["Si", 0.0, 0.8333, 0.4556], ["Si", 0.0, 0.3333, 0.4556], ["C", 1.0, 0.5, 0.4413], ["C", 0.1667, 0.8333, 0.4413], ["C", 0.0, 0.0, 0.4413], ["C", 0.1667, 0.3333, 0.4413], ["C", 0.3333, 0.6667, 0.4413], ["C", 0.3333, 0.1667, 0.4413], ["C", 0.5, 0.5, 0.4413], ["C", 0.6667, 0.8333, 0.4413], ["C", 0.5, 1.0, 0.4413], ["C", 0.6667, 0.3333, 0.4413], ["C", 0.8333, 0.6667, 0.4413], ["C", 0.8333, 0.1667, 0.4413], ["Si", 1.0, 0.5, 0.3979], ["Si", 0.1667, 0.8333, 0.3979], ["Si", 0.0, 0.0, 0.3979], ["Si", 0.1667, 0.3333, 0.3979], ["Si", 0.3333, 0.6667, 0.3979], ["Si", 0.3333, 0.1667, 0.3979], ["Si", 0.5, 0.5, 0.3979], ["Si", 0.6667, 0.8333, 0.3979], ["Si", 0.5, 1.0, 0.3979], ["Si", 0.6667, 0.3333, 0.3979], ["Si", 0.8333, 0.6667, 0.3979], ["Si", 0.8333, 0.1667, 0.3979], ["C", 0.1667, 0.6667, 0.3834], ["C", 0.3333, 0.0, 0.3834], ["C", 0.1667, 0.1667, 0.3834], ["C", 0.3333, 0.5, 0.3834], ["C", 0.5, 0.8333, 0.3834], ["C", 0.5, 0.3333, 0.3834], ["C", 0.6667, 0.6667, 0.3834], ["C", 0.8333, 0.0, 0.3834], ["C", 0.6667, 0.1667, 0.3834], ["C", 0.8333, 0.5, 0.3834], ["C", 0.0, 0.8333, 0.3834], ["C", 0.0, 0.3333, 0.3834], ["H", 0.1667, 0.6667, 0.3588], ["H", 0.3333, 0.0, 0.3588], ["H", 0.1667, 0.1667, 0.3588], ["H", 0.3333, 0.5, 0.3588], ["H", 0.5, 0.8333, 0.3588], ["H", 0.5, 0.3333, 0.3588], ["H", 0.6667, 0.6667, 0.3588], ["H", 0.8333, 0.0, 0.3588], ["H", 0.6667, 0.1667, 0.3588], ["H", 0.8333, 0.5, 0.3588], ["H", 0.0, 0.8333, 0.3588], ["H", 0.0, 0.3333, 0.3588], ["Si", 0.002, 0.5061, 0.9998], ["Si", 0.166, 0.8394, 0.0009], ["Si", 0.9988, 0.0014, 0.9997], ["Si", 0.1628, 0.3339, 0.9978], ["Si", 0.3309, 0.6735, 0.9981], ["Si", 0.3344, 0.1679, 0.0015], ["Si", 0.4996, 0.504, 0.0005], ["Si", 0.665, 0.8321, 0.9997], ["Si", 0.5041, 0.0022, 0.9984], ["Si", 0.6674, 0.3329, 0.0006], ["Si", 0.8302, 0.668, 0.9972], ["Si", 0.8318, 0.1692, 0.0002], ["C", 0.1663, 0.6713, 0.0143], ["C", 0.3367, 0.0022, 0.0143], ["C", 0.1664, 0.1695, 0.0139], ["C", 0.3297, 0.5032, 0.0124], ["C", 0.4989, 0.8345, 0.0139], ["C", 0.5008, 0.3358, 0.0147], ["C", 0.6669, 0.6681, 0.0145], ["C", 0.8321, 0.0016, 0.0136], ["C", 0.6661, 0.1668, 0.0148], ["C", 0.8335, 0.5027, 0.0133], ["C", 0.9967, 0.8342, 0.0141], ["C", 0.9993, 0.3364, 0.0139], ["Si", 0.1668, 0.6673, 0.0577], ["Si", 0.3344, 0.0003, 0.0577], ["Si", 0.1665, 0.1675, 0.0575], ["Si", 0.3323, 0.5007, 0.0569], ["Si", 0.4995, 0.8333, 0.0573], ["Si", 0.5003, 0.3338, 0.0579], ["Si", 0.6672, 0.6671, 0.0576], ["Si", 0.833, 0.0001, 0.0574], ["Si", 0.6663, 0.1663, 0.0579], ["Si", 0.8335, 0.5009, 0.0572], ["Si", 0.9988, 0.8331, 0.0574], ["Si", 0.0001, 0.3339, 0.0575], ["C", 0.1667, 0.5, 0.0721], ["C", 0.3333, 0.8333, 0.0721], ["C", 0.1667, 1.0, 0.0721], ["C", 0.3333, 0.3333, 0.0721], ["C", 0.5, 0.6667, 0.0721], ["C", 0.5, 0.1667, 0.0721], ["C", 0.6667, 0.5, 0.0721], ["C", 0.8333, 0.8333, 0.0721], ["C", 0.6667, 1.0, 0.0721], ["C", 0.8333, 0.3333, 0.0721], ["C", 0.0, 0.6667, 0.0721], ["C", 0.0, 0.1667, 0.0721], ["Si", 0.1667, 0.5, 0.1156], ["Si", 0.3333, 0.8333, 0.1156], ["Si", 0.1667, 1.0, 0.1156], ["Si", 0.3333, 0.3333, 0.1156], ["Si", 0.5, 0.6667, 0.1156], ["Si", 0.5, 0.1667, 0.1156], ["Si", 0.6667, 0.5, 0.1156], ["Si", 0.8333, 0.8333, 0.1156], ["Si", 0.6667, 1.0, 0.1156], ["Si", 0.8333, 0.3333, 0.1156], ["Si", 0.0, 0.6667, 0.1156], ["Si", 0.0, 0.1667, 0.1156], ["C", 0.1667, 0.6667, 0.1301], ["C", 0.3333, 0.0, 0.1301], ["C", 0.1667, 0.1667, 0.1301], ["C", 0.3333, 0.5, 0.1301], ["C", 0.5, 0.8333, 0.1301], ["C", 0.5, 0.3333, 0.1301], ["C", 0.6667, 0.6667, 0.1301], ["C", 0.8333, 0.0, 0.1301], ["C", 0.6667, 0.1667, 0.1301], ["C", 0.8333, 0.5, 0.1301], ["C", 0.0, 0.8333, 0.1301], ["C", 0.0, 0.3333, 0.1301], ["Si", 0.1667, 0.6667, 0.1734], ["Si", 0.3333, 0.0, 0.1734], ["Si", 0.1667, 0.1667, 0.1734], ["Si", 0.3333, 0.5, 0.1734], ["Si", 0.5, 0.8333, 0.1734], ["Si", 0.5, 0.3333, 0.1734], ["Si", 0.6667, 0.6667, 0.1734], ["Si", 0.8333, 0.0, 0.1734], ["Si", 0.6667, 0.1667, 0.1734], ["Si", 0.8333, 0.5, 0.1734], ["Si", 0.0, 0.8333, 0.1734], ["Si", 0.0, 0.3333, 0.1734], ["C", 1.0, 0.5, 0.1877], ["C", 0.1667, 0.8333, 0.1877], ["C", 0.0, 0.0, 0.1877], ["C", 0.1667, 0.3333, 0.1877], ["C", 0.3333, 0.6667, 0.1877], ["C", 0.3333, 0.1667, 0.1877], ["C", 0.5, 0.5, 0.1877], ["C", 0.6667, 0.8333, 0.1877], ["C", 0.5, 1.0, 0.1877], ["C", 0.6667, 0.3333, 0.1877], ["C", 0.8333, 0.6667, 0.1877], ["C", 0.8333, 0.1667, 0.1877], ["Si", 1.0, 0.5, 0.2312], ["Si", 0.1667, 0.8333, 0.2312], ["Si", 0.0, 0.0, 0.2312], ["Si", 0.1667, 0.3333, 0.2312], ["Si", 0.3333, 0.6667, 0.2312], ["Si", 0.3333, 0.1667, 0.2312], ["Si", 0.5, 0.5, 0.2312], ["Si", 0.6667, 0.8333, 0.2312], ["Si", 0.5, 1.0, 0.2312], ["Si", 0.6667, 0.3333, 0.2312], ["Si", 0.8333, 0.6667, 0.2312], ["Si", 0.8333, 0.1667, 0.2312], ["C", 0.1667, 0.6667, 0.2457], ["C", 0.3333, 0.0, 0.2457], ["C", 0.1667, 0.1667, 0.2457], ["C", 0.3333, 0.5, 0.2457], ["C", 0.5, 0.8333, 0.2457], ["C", 0.5, 0.3333, 0.2457], ["C", 0.6667, 0.6667, 0.2457], ["C", 0.8333, 0.0, 0.2457], ["C", 0.6667, 0.1667, 0.2457], ["C", 0.8333, 0.5, 0.2457], ["C", 0.0, 0.8333, 0.2457], ["C", 0.0, 0.3333, 0.2457], ["H", 0.1667, 0.6667, 0.2702], ["H", 0.3333, 0.0, 0.2702], ["H", 0.1667, 0.1667, 0.2702], ["H", 0.3333, 0.5, 0.2702], ["H", 0.5, 0.8333, 0.2702], ["H", 0.5, 0.3333, 0.2702], ["H", 0.6667, 0.6667, 0.2702], ["H", 0.8333, 0.0, 0.2702], ["H", 0.6667, 0.1667, 0.2702], ["H", 0.8333, 0.5, 0.2702], ["H", 0.0, 0.8333, 0.2702], ["H", 0.0, 0.3333, 0.2702], ["O", 0.6702, 0.0097, 0.7223], ["Ga", 0.7995, 0.661, 0.9183], ["O", 0.3214, 0.2754, 0.9137], ["O", 0.4344, 0.5246, 0.7237], ["Zr", 0.583, 0.3047, 0.8695], ["Zr", 0.1352, 0.4606, 0.8113], ["O", 0.7024, 0.9528, 0.7934], ["O", 0.1665, 0.851, 0.9636], ["Zr", 0.8435, 0.5266, 0.6975], ["O", 0.5293, 0.8188, 0.8494], ["O", 0.2081, 0.7066, 0.843], ["O", 0.2223, 0.6329, 0.7809], ["Zr", 0.0181, 0.3392, 0.6972], ["O", 0.1557, 0.336, 0.6658], ["Ga", 0.5104, 0.102, 0.8122], ["O", 0.9545, 0.6341, 0.907], ["O", 0.5055, 0.7273, 0.7701], ["Ga", 0.9353, 0.9296, 0.8705], ["Ga", 0.6773, 0.1613, 0.9341], ["O", 0.0392, 0.6678, 0.719], ["O", 0.3733, 0.7476, 0.7213], ["O", 0.8246, 0.6497, 0.7636], ["O", 0.4579, 0.3963, 0.8542], ["Ga", 0.4914, 0.6894, 0.694], ["O", 0.5722, 0.5296, 0.7851], ["O", 0.6769, 0.7664, 0.7204], ["Zr", 0.2404, 0.2671, 0.8711], ["O", 0.3134, 0.9692, 0.8186], ["O", 0.3412, 0.6709, 0.6667], ["O", 0.5762, 0.3071, 0.8126], ["O", 0.1684, 0.4085, 0.8561], ["Zr", 0.6443, 0.1582, 0.6976], ["O", 0.5017, 0.0368, 0.7716], ["Ga", 0.155, 0.0186, 0.8071], ["O", 0.2603, 0.403, 0.7805], ["O", 0.3085, 0.1729, 0.7758], ["Zr", 0.7802, 0.539, 0.81], ["O", 0.8629, 0.3026, 0.9107], ["O", 0.2546, 0.9487, 0.7212], ["O", 0.4931, 0.5043, 0.6658], ["Zr", 0.1514, 0.7138, 0.9296], ["O", 0.1743, 0.847, 0.6677], ["Ga", 0.9301, 0.4699, 0.8876], ["O", 0.0687, 0.0986, 0.8927], ["Zr", 0.163, 0.0662, 0.9325], ["O", 0.9782, 0.5639, 0.8062], ["Zr", 0.2543, 0.9178, 0.8667], ["O", 0.2421, 0.2045, 0.7185], ["Ga", 0.9993, 0.7847, 0.7466], ["O", 0.5253, 0.0039, 0.9604], ["O", 0.1418, 0.3234, 0.9598], ["O", 0.3267, 0.1703, 0.6668], ["Zr", 0.4055, 0.3649, 0.8083], ["O", 0.9617, 0.1528, 0.7222], ["O", 0.0196, 0.5163, 0.9616], ["Ga", 0.1621, 0.0208, 0.6936], ["O", 0.8285, 0.1576, 0.6681], ["O", 0.1274, 0.5359, 0.9015], ["Zr", 0.588, 0.7305, 0.8145], ["O", 0.8376, 0.6592, 0.6657], ["O", 0.1528, 0.9034, 0.9074], ["O", 0.5014, 0.4998, 0.9633], ["O", 0.9906, 0.4905, 0.6668], ["O", 0.006, 0.0061, 0.9622], ["Ga", 0.886, 0.0804, 0.8074], ["Ga", 0.9978, 0.347, 0.9421], ["O", 0.3371, 0.1663, 0.9635], ["O", 0.3268, 0.697, 0.96], ["O", 0.0665, 0.9069, 0.845], ["O", 0.6122, 0.1216, 0.8477], ["O", 0.7526, 0.6932, 0.8271], ["O", 0.659, 0.8328, 0.6668], ["O", 0.6543, 0.4862, 0.7171], ["Ga", 0.641, 0.6119, 0.746], ["O", 0.8429, 0.0184, 0.8482], ["Ga", 0.2336, 0.7779, 0.7024], ["O", 0.5103, 0.0158, 0.6662], ["Ga", 0.5828, 0.9207, 0.7589], ["O", 0.3568, 0.1296, 0.8672], ["O", 0.6587, 0.3174, 0.963], ["Ga", 0.3753, 0.0815, 0.7496], ["O", 0.0031, 0.0055, 0.6667], ["Zr", 0.5116, 0.3524, 0.9376], ["O", 0.4575, 0.6476, 0.9033], ["O", 0.646, 0.4798, 0.9044], ["Ga", 0.3214, 0.5877, 0.7506], ["Ga", 0.6669, 0.9967, 0.8655], ["O", 0.6671, 0.338, 0.667], ["O", 0.3849, 0.5671, 0.8253], ["Zr", 0.4459, 0.3521, 0.6999], ["Zr", 0.1291, 0.2225, 0.7543], ["O", 0.5586, 0.2056, 0.9098], ["O", 0.0129, 0.0453, 0.784], ["O", 0.9758, 0.2728, 0.7963], ["O", 0.6544, 0.8207, 0.9625], ["O", 0.7993, 0.4414, 0.8553], ["O", 0.8052, 0.8075, 0.897], ["O", 0.8314, 0.338, 0.7136], ["O", 0.5051, 0.2046, 0.7199], ["O", 0.8252, 0.6645, 0.9602], ["Zr", 0.323, 0.6326, 0.871], ["Zr", 0.5162, 0.8127, 0.9317], ["O", 0.1217, 0.8611, 0.7793], ["O", 0.8323, 0.1848, 0.9622], ["O", 0.6517, 0.9992, 0.9073], ["O", 0.2069, 0.1997, 0.827], ["Zr", 0.8287, 0.9544, 0.7014], ["Ga", 0.1636, 0.7438, 0.8033], ["O", 0.3316, 0.8118, 0.8988], ["O", 0.9852, 0.9117, 0.7197], ["O", 0.1495, 0.4255, 0.732]]}, "structure_after_r2scan": {"lattice_angstrom": [[9.228, 5.328, 0.0], [-9.228, 5.328, 0.0], [0.0, 0.0, 43.566]], "sites_fractional": [["Si", 0.9982, 0.4958, 0.6287], ["Si", 0.1677, 0.8333, 0.6294], ["Si", 0.0014, 0.9989, 0.6293], ["Si", 0.1656, 0.3319, 0.6286], ["Si", 0.3307, 0.6649, 0.6286], ["Si", 0.3327, 0.1646, 0.6286], ["Si", 0.4978, 0.4994, 0.6282], ["Si", 0.6628, 0.8283, 0.6301], ["Si", 0.5003, 0.9996, 0.6292], ["Si", 0.6656, 0.3327, 0.6292], ["Si", 0.8344, 0.6647, 0.6293], ["Si", 0.8324, 0.1635, 0.6295], ["C", 0.1645, 0.6651, 0.6152], ["C", 0.3336, 0.9988, 0.6146], ["C", 0.1664, 0.1653, 0.6146], ["C", 0.3319, 0.4992, 0.6142], ["C", 0.4992, 0.8319, 0.615], ["C", 0.4992, 0.3325, 0.615], ["C", 0.6668, 0.6654, 0.6151], ["C", 0.8316, 0.9961, 0.616], ["C", 0.6673, 0.1666, 0.615], ["C", 0.8325, 0.4978, 0.6146], ["C", 0.0008, 0.8326, 0.615], ["C", 0.998, 0.33, 0.6145], ["Si", 0.1661, 0.6665, 0.5714], ["Si", 0.3333, 0.9997, 0.5713], ["Si", 0.1665, 0.1662, 0.5713], ["Si", 0.3329, 0.4999, 0.5711], ["Si", 0.5001, 0.8331, 0.5715], ["Si", 0.4998, 0.3331, 0.5713], ["Si", 0.6668, 0.6667, 0.5715], ["Si", 0.8327, 0.999, 0.5718], ["Si", 0.6671, 0.1669, 0.5715], ["Si", 0.8331, 0.4993, 0.5713], ["Si", 0.0003, 0.8332, 0.5715], ["Si", 0.9992, 0.3325, 0.5713], ["C", 0.1667, 0.5, 0.5569], ["C", 0.3333, 0.8333, 0.5569], ["C", 0.1667, 1.0, 0.5569], ["C", 0.3333, 0.3333, 0.5569], ["C", 0.5, 0.6667, 0.5569], ["C", 0.5, 0.1667, 0.5569], ["C", 0.6667, 0.5, 0.5569], ["C", 0.8333, 0.8333, 0.5569], ["C", 0.6667, 1.0, 0.5569], ["C", 0.8333, 0.3333, 0.5569], ["C", 0.0, 0.6667, 0.5569], ["C", 0.0, 0.1667, 0.5569], ["Si", 0.1667, 0.5, 0.5134], ["Si", 0.3333, 0.8333, 0.5134], ["Si", 0.1667, 1.0, 0.5134], ["Si", 0.3333, 0.3333, 0.5134], ["Si", 0.5, 0.6667, 0.5134], ["Si", 0.5, 0.1667, 0.5134], ["Si", 0.6667, 0.5, 0.5134], ["Si", 0.8333, 0.8333, 0.5134], ["Si", 0.6667, 1.0, 0.5134], ["Si", 0.8333, 0.3333, 0.5134], ["Si", 0.0, 0.6667, 0.5134], ["Si", 0.0, 0.1667, 0.5134], ["C", 0.1667, 0.6667, 0.499], ["C", 0.3333, 0.0, 0.499], ["C", 0.1667, 0.1667, 0.499], ["C", 0.3333, 0.5, 0.499], ["C", 0.5, 0.8333, 0.499], ["C", 0.5, 0.3333, 0.499], ["C", 0.6667, 0.6667, 0.499], ["C", 0.8333, 0.0, 0.499], ["C", 0.6667, 0.1667, 0.499], ["C", 0.8333, 0.5, 0.499], ["C", 0.0, 0.8333, 0.499], ["C", 0.0, 0.3333, 0.499], ["Si", 0.1667, 0.6667, 0.4556], ["Si", 0.3333, 0.0, 0.4556], ["Si", 0.1667, 0.1667, 0.4556], ["Si", 0.3333, 0.5, 0.4556], ["Si", 0.5, 0.8333, 0.4556], ["Si", 0.5, 0.3333, 0.4556], ["Si", 0.6667, 0.6667, 0.4556], ["Si", 0.8333, 0.0, 0.4556], ["Si", 0.6667, 0.1667, 0.4556], ["Si", 0.8333, 0.5, 0.4556], ["Si", 0.0, 0.8333, 0.4556], ["Si", 0.0, 0.3333, 0.4556], ["C", 1.0, 0.5, 0.4413], ["C", 0.1667, 0.8333, 0.4413], ["C", 0.0, 0.0, 0.4413], ["C", 0.1667, 0.3333, 0.4413], ["C", 0.3333, 0.6667, 0.4413], ["C", 0.3333, 0.1667, 0.4413], ["C", 0.5, 0.5, 0.4413], ["C", 0.6667, 0.8333, 0.4413], ["C", 0.5, 1.0, 0.4413], ["C", 0.6667, 0.3333, 0.4413], ["C", 0.8333, 0.6667, 0.4413], ["C", 0.8333, 0.1667, 0.4413], ["Si", 1.0, 0.5, 0.3979], ["Si", 0.1667, 0.8333, 0.3979], ["Si", 0.0, 0.0, 0.3979], ["Si", 0.1667, 0.3333, 0.3979], ["Si", 0.3333, 0.6667, 0.3979], ["Si", 0.3333, 0.1667, 0.3979], ["Si", 0.5, 0.5, 0.3979], ["Si", 0.6667, 0.8333, 0.3979], ["Si", 0.5, 1.0, 0.3979], ["Si", 0.6667, 0.3333, 0.3979], ["Si", 0.8333, 0.6667, 0.3979], ["Si", 0.8333, 0.1667, 0.3979], ["C", 0.1667, 0.6667, 0.3834], ["C", 0.3333, 0.0, 0.3834], ["C", 0.1667, 0.1667, 0.3834], ["C", 0.3333, 0.5, 0.3834], ["C", 0.5, 0.8333, 0.3834], ["C", 0.5, 0.3333, 0.3834], ["C", 0.6667, 0.6667, 0.3834], ["C", 0.8333, 0.0, 0.3834], ["C", 0.6667, 0.1667, 0.3834], ["C", 0.8333, 0.5, 0.3834], ["C", 0.0, 0.8333, 0.3834], ["C", 0.0, 0.3333, 0.3834], ["H", 0.1667, 0.6667, 0.3588], ["H", 0.3333, 0.0, 0.3588], ["H", 0.1667, 0.1667, 0.3588], ["H", 0.3333, 0.5, 0.3588], ["H", 0.5, 0.8333, 0.3588], ["H", 0.5, 0.3333, 0.3588], ["H", 0.6667, 0.6667, 0.3588], ["H", 0.8333, 0.0, 0.3588], ["H", 0.6667, 0.1667, 0.3588], ["H", 0.8333, 0.5, 0.3588], ["H", 0.0, 0.8333, 0.3588], ["H", 0.0, 0.3333, 0.3588], ["Si", 0.0027, 0.5043, 0.0001], ["Si", 0.166, 0.8377, 0.0008], ["Si", 0.0001, 0.0008, 0.9998], ["Si", 0.1642, 0.333, 0.9985], ["Si", 0.332, 0.6723, 0.9986], ["Si", 0.3347, 0.1661, 0.0017], ["Si", 0.5003, 0.502, 0.0007], ["Si", 0.6654, 0.8305, 0.0001], ["Si", 0.5052, 0.0008, 0.9986], ["Si", 0.6678, 0.3319, 0.0009], ["Si", 0.8307, 0.6664, 0.9977], ["Si", 0.8323, 0.168, 0.0009], ["C", 0.1669, 0.6704, 0.0143], ["C", 0.337, 0.0003, 0.0142], ["C", 0.1673, 0.1683, 0.0141], ["C", 0.3311, 0.5024, 0.0126], ["C", 0.4998, 0.8335, 0.0141], ["C", 0.5009, 0.3343, 0.015], ["C", 0.6672, 0.6667, 0.0146], ["C", 0.8329, 0.0004, 0.0135], ["C", 0.6665, 0.1659, 0.0151], ["C", 0.8343, 0.5015, 0.0134], ["C", 0.9973, 0.8332, 0.014], ["C", 0.0002, 0.3352, 0.0143], ["Si", 0.1668, 0.6673, 0.0577], ["Si", 0.3345, 0.9998, 0.0577], ["Si", 0.1666, 0.1672, 0.0576], ["Si", 0.3326, 0.5006, 0.057], ["Si", 0.4995, 0.8332, 0.0574], ["Si", 0.5002, 0.3335, 0.058], ["Si", 0.6671, 0.6667, 0.0576], ["Si", 0.8332, 0.9997, 0.0574], ["Si", 0.6662, 0.166, 0.058], ["Si", 0.8336, 0.5006, 0.0573], ["Si", 0.9988, 0.8328, 0.0574], ["Si", 0.0001, 0.3337, 0.0576], ["C", 0.1667, 0.5, 0.0721], ["C", 0.3333, 0.8333, 0.0721], ["C", 0.1667, 1.0, 0.0721], ["C", 0.3333, 0.3333, 0.0721], ["C", 0.5, 0.6667, 0.0721], ["C", 0.5, 0.1667, 0.0721], ["C", 0.6667, 0.5, 0.0721], ["C", 0.8333, 0.8333, 0.0721], ["C", 0.6667, 1.0, 0.0721], ["C", 0.8333, 0.3333, 0.0721], ["C", 0.0, 0.6667, 0.0721], ["C", 0.0, 0.1667, 0.0721], ["Si", 0.1667, 0.5, 0.1156], ["Si", 0.3333, 0.8333, 0.1156], ["Si", 0.1667, 1.0, 0.1156], ["Si", 0.3333, 0.3333, 0.1156], ["Si", 0.5, 0.6667, 0.1156], ["Si", 0.5, 0.1667, 0.1156], ["Si", 0.6667, 0.5, 0.1156], ["Si", 0.8333, 0.8333, 0.1156], ["Si", 0.6667, 1.0, 0.1156], ["Si", 0.8333, 0.3333, 0.1156], ["Si", 0.0, 0.6667, 0.1156], ["Si", 0.0, 0.1667, 0.1156], ["C", 0.1667, 0.6667, 0.1301], ["C", 0.3333, 0.0, 0.1301], ["C", 0.1667, 0.1667, 0.1301], ["C", 0.3333, 0.5, 0.1301], ["C", 0.5, 0.8333, 0.1301], ["C", 0.5, 0.3333, 0.1301], ["C", 0.6667, 0.6667, 0.1301], ["C", 0.8333, 0.0, 0.1301], ["C", 0.6667, 0.1667, 0.1301], ["C", 0.8333, 0.5, 0.1301], ["C", 0.0, 0.8333, 0.1301], ["C", 0.0, 0.3333, 0.1301], ["Si", 0.1667, 0.6667, 0.1734], ["Si", 0.3333, 0.0, 0.1734], ["Si", 0.1667, 0.1667, 0.1734], ["Si", 0.3333, 0.5, 0.1734], ["Si", 0.5, 0.8333, 0.1734], ["Si", 0.5, 0.3333, 0.1734], ["Si", 0.6667, 0.6667, 0.1734], ["Si", 0.8333, 0.0, 0.1734], ["Si", 0.6667, 0.1667, 0.1734], ["Si", 0.8333, 0.5, 0.1734], ["Si", 0.0, 0.8333, 0.1734], ["Si", 0.0, 0.3333, 0.1734], ["C", 1.0, 0.5, 0.1877], ["C", 0.1667, 0.8333, 0.1877], ["C", 0.0, 0.0, 0.1877], ["C", 0.1667, 0.3333, 0.1877], ["C", 0.3333, 0.6667, 0.1877], ["C", 0.3333, 0.1667, 0.1877], ["C", 0.5, 0.5, 0.1877], ["C", 0.6667, 0.8333, 0.1877], ["C", 0.5, 1.0, 0.1877], ["C", 0.6667, 0.3333, 0.1877], ["C", 0.8333, 0.6667, 0.1877], ["C", 0.8333, 0.1667, 0.1877], ["Si", 1.0, 0.5, 0.2312], ["Si", 0.1667, 0.8333, 0.2312], ["Si", 0.0, 0.0, 0.2312], ["Si", 0.1667, 0.3333, 0.2312], ["Si", 0.3333, 0.6667, 0.2312], ["Si", 0.3333, 0.1667, 0.2312], ["Si", 0.5, 0.5, 0.2312], ["Si", 0.6667, 0.8333, 0.2312], ["Si", 0.5, 1.0, 0.2312], ["Si", 0.6667, 0.3333, 0.2312], ["Si", 0.8333, 0.6667, 0.2312], ["Si", 0.8333, 0.1667, 0.2312], ["C", 0.1667, 0.6667, 0.2457], ["C", 0.3333, 0.0, 0.2457], ["C", 0.1667, 0.1667, 0.2457], ["C", 0.3333, 0.5, 0.2457], ["C", 0.5, 0.8333, 0.2457], ["C", 0.5, 0.3333, 0.2457], ["C", 0.6667, 0.6667, 0.2457], ["C", 0.8333, 0.0, 0.2457], ["C", 0.6667, 0.1667, 0.2457], ["C", 0.8333, 0.5, 0.2457], ["C", 0.0, 0.8333, 0.2457], ["C", 0.0, 0.3333, 0.2457], ["H", 0.1667, 0.6667, 0.2702], ["H", 0.3333, 0.0, 0.2702], ["H", 0.1667, 0.1667, 0.2702], ["H", 0.3333, 0.5, 0.2702], ["H", 0.5, 0.8333, 0.2702], ["H", 0.5, 0.3333, 0.2702], ["H", 0.6667, 0.6667, 0.2702], ["H", 0.8333, 0.0, 0.2702], ["H", 0.6667, 0.1667, 0.2702], ["H", 0.8333, 0.5, 0.2702], ["H", 0.0, 0.8333, 0.2702], ["H", 0.0, 0.3333, 0.2702], ["O", 0.6773, 0.0027, 0.7221], ["Ga", 0.8016, 0.6512, 0.9188], ["O", 0.3206, 0.2669, 0.9143], ["O", 0.4532, 0.5266, 0.723], ["Zr", 0.5904, 0.2966, 0.8702], ["Zr", 0.151, 0.4351, 0.8106], ["O", 0.713, 0.9365, 0.7933], ["O", 0.1661, 0.8488, 0.9632], ["Zr", 0.8548, 0.5239, 0.6975], ["O", 0.5423, 0.8061, 0.8504], ["O", 0.2288, 0.7134, 0.8427], ["O", 0.2217, 0.6062, 0.7809], ["Zr", 0.0225, 0.3311, 0.6977], ["O", 0.1583, 0.3323, 0.6658], ["Ga", 0.528, 0.0955, 0.8119], ["O", 0.9544, 0.6207, 0.909], ["O", 0.5047, 0.7167, 0.7716], ["Ga", 0.9442, 0.9157, 0.8698], ["Ga", 0.6813, 0.1546, 0.9343], ["O", 0.0518, 0.6613, 0.7183], ["O", 0.3803, 0.7339, 0.7207], ["O", 0.8427, 0.636, 0.764], ["O", 0.4665, 0.3843, 0.8532], ["Ga", 0.4779, 0.666, 0.6911], ["O", 0.5841, 0.522, 0.7851], ["O", 0.7146, 0.7778, 0.7282], ["Zr", 0.2479, 0.2542, 0.8712], ["O", 0.3331, 0.9785, 0.8198], ["O", 0.329, 0.6661, 0.6664], ["O", 0.5917, 0.2996, 0.812], ["O", 0.1769, 0.3991, 0.8568], ["Zr", 0.6528, 0.1495, 0.6973], ["O", 0.5159, 0.0253, 0.7718], ["Ga", 0.172, 0.008, 0.8068], ["O", 0.276, 0.3883, 0.7789], ["O", 0.3194, 0.158, 0.7752], ["Zr", 0.7905, 0.5278, 0.81], ["O", 0.8693, 0.2975, 0.9113], ["O", 0.2721, 0.94, 0.7204], ["O", 0.4895, 0.5014, 0.666], ["Zr", 0.1562, 0.7084, 0.9297], ["O", 0.1765, 0.8441, 0.6675], ["Ga", 0.9365, 0.4632, 0.8876], ["O", 0.076, 0.0843, 0.892], ["Zr", 0.166, 0.0523, 0.933], ["O", 0.9856, 0.5451, 0.8089], ["Zr", 0.2673, 0.9123, 0.8665], ["O", 0.2587, 0.2018, 0.7183], ["Ga", 0.0152, 0.7782, 0.7469], ["O", 0.5284, 0.001, 0.9606], ["O", 0.1456, 0.3237, 0.9607], ["O", 0.3327, 0.1647, 0.6665], ["Zr", 0.4182, 0.3492, 0.8074], ["O", 0.9687, 0.1434, 0.7221], ["O", 0.0235, 0.5127, 0.9619], ["Ga", 0.1747, 0.0115, 0.693], ["O", 0.8306, 0.1574, 0.668], ["O", 0.1337, 0.5348, 0.9001], ["Zr", 0.595, 0.7169, 0.8147], ["O", 0.8408, 0.657, 0.6665], ["O", 0.1573, 0.8901, 0.9067], ["O", 0.5024, 0.4946, 0.9635], ["O", 0.992, 0.4844, 0.6667], ["O", 0.0113, 0.0063, 0.9622], ["Ga", 0.8976, 0.0599, 0.8066], ["Ga", 0.9994, 0.3409, 0.9432], ["O", 0.3381, 0.1623, 0.9638], ["O", 0.3286, 0.6965, 0.9604], ["O", 0.0786, 0.8975, 0.8446], ["O", 0.622, 0.1117, 0.8484], ["O", 0.7619, 0.6818, 0.8273], ["O", 0.6543, 0.8166, 0.6688], ["O", 0.6649, 0.4804, 0.7174], ["Ga", 0.6576, 0.6042, 0.7467], ["O", 0.8542, 0.0084, 0.848], ["Ga", 0.2454, 0.7695, 0.7002], ["O", 0.5105, 0.0088, 0.6665], ["Ga", 0.5962, 0.9072, 0.7584], ["O", 0.3636, 0.1244, 0.8694], ["O", 0.6589, 0.3158, 0.9634], ["Ga", 0.3904, 0.069, 0.7495], ["O", 0.007, 0.9989, 0.6673], ["Zr", 0.5116, 0.3479, 0.938], ["O", 0.456, 0.6356, 0.9045], ["O", 0.6465, 0.4727, 0.9044], ["Ga", 0.3307, 0.5762, 0.7501], ["Ga", 0.6784, 0.9869, 0.8656], ["O", 0.662, 0.3338, 0.6676], ["O", 0.3915, 0.5529, 0.8252], ["Zr", 0.4596, 0.3431, 0.6992], ["Zr", 0.1367, 0.2059, 0.7537], ["O", 0.5638, 0.2001, 0.9106], ["O", 0.0253, 0.0254, 0.7836], ["O", 0.9918, 0.2512, 0.7941], ["O", 0.6535, 0.8176, 0.9628], ["O", 0.8043, 0.432, 0.8563], ["O", 0.8136, 0.7998, 0.8971], ["O", 0.8377, 0.3333, 0.7136], ["O", 0.5183, 0.1993, 0.7206], ["O", 0.8248, 0.6622, 0.9607], ["Zr", 0.3298, 0.6244, 0.871], ["Zr", 0.5175, 0.8073, 0.9316], ["O", 0.1393, 0.845, 0.7798], ["O", 0.8337, 0.1828, 0.963], ["O", 0.6585, 0.9932, 0.9074], ["O", 0.2167, 0.1931, 0.826], ["Zr", 0.8376, 0.9419, 0.7026], ["Ga", 0.1641, 0.7166, 0.8032], ["O", 0.3413, 0.8061, 0.8994], ["O", 0.0089, 0.9127, 0.7208], ["O", 0.1593, 0.4136, 0.7317]]}, "definitions": "The barrier for holes is the channel's valence edge less the insulator's, and that for electrons is the insulator's conduction edge less the channel's. By our own rule, the glass's valence edge passes over one filled level for every 20 anions, which in oxides usually puts it 0.2 to 0.7 eV under the highest, and with nitrogen can put it further. Its conduction edge passes over up to as many empty levels that are spread over fewer than ten atoms.", "run_times": ["r²SCAN and HSE06 on the channel's crystal (8 atoms): 8 s on 16 vCPUs (Intel Xeon).", "melt, quench and vibrations of the glass with PET-MAD, 6 runs (110 atoms): 1,661 to 1,994 s each on 4 vCPUs (AMD EPYC).", "r²SCAN relaxation of the glass in the DFT code, 6 runs (110 atoms): 145 to 671 s each on 16 vCPUs (AMD EPYC, Intel Xeon).", "levels of the glass in the DFT code, once with HSE06 and twice with dielectric-dependent PBE0, 6 runs (110 atoms): 253 to 833 s each on 16 vCPUs (AMD EPYC, Intel Xeon).", "melt and quench of the insulator on the channel with PET-MAD, 10 runs (279 atoms): 617 to 3,251 s each on 16 vCPUs (AMD EPYC, Intel Xeon).", "r²SCAN relaxation of the stack in the DFT code, 10 runs (375 atoms): 192 to 665 s each on 16 vCPUs (AMD EPYC, Intel Xeon)."]}